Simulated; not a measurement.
{"formula": "BaCo2(P2O7)2", "space_group": "P-1", "property": "infrared spectrum", "method": {"name": "r²SCAN+U (U = 2.3 eV on Co), from the harmonic vibrations at Γ and the Born charges, with those charges from Berry phases, and with the electronic permittivity in HSE06", "program": "dft", "known_error": "In our tests of r²SCAN on 200 measured infrared and Raman lines of 41 crystals, half of the frequencies were within 1.6% and nine in ten within 7%, soft ones worst, but no intensity was compared with a measurement; none of those tests was on a magnet."}, "notes": ["In our tests HSE06's electronic permittivity was 5% below the measured one in MnO, and 7 to 25% below PBEsol+U's in four oxides.", "By symmetry, the optical modes are 30Ag, seen in Raman spectra alone; and 30Au, seen in infrared spectra alone.", "Only a few kinds of bond are examined in naming a mode's motion, so it may also stretch others.", "The lines are at their harmonic, transverse frequencies. Stability away from Γ wasn't calculated. Intensities are areas, averaged over directions and for a mole of the formula as it's written. A relative one has the largest as 100, and is null where symmetry forbids the line. Only the main shares of the kinetic energy are given.", "The remaining notes are on the crystal's structure and ground state.", "In our tests on oxides, the gap in r²SCAN with a U missed measured ones by 0.5 eV on average, and was about as often too wide as too narrow.", "r²SCAN+U can choose the wrong magnetic order, or give one to a crystal that really has none."], "values": {"infrared_active_lines": 30, "strongest_line_cm-1": 1098, "its_intensity_km_per_mol": 3813, "total_intensity_km_per_mol": 21137, "highest_polar_longitudinal_frequency_cm-1": 1265, "lines": [{"frequency_cm-1": 57, "symmetry": "Au", "relative_intensity": 1, "raman_active": false, "kinetic_energy": "Ba 77%"}, {"frequency_cm-1": 100, "symmetry": "Ag", "relative_intensity": null, "raman_active": true, "kinetic_energy": "O 52%, Co 30%, P 18%"}, {"frequency_cm-1": 102, "symmetry": "Au", "relative_intensity": 3, "raman_active": false, "kinetic_energy": "Ba 75%, O 15%"}, {"frequency_cm-1": 119, "symmetry": "Ag", "relative_intensity": null, "raman_active": true, "kinetic_energy": "O 60%, P 22%, Co 18%"}, {"frequency_cm-1": 123, "symmetry": "Au", "relative_intensity": 2, "raman_active": false, "kinetic_energy": "Ba 68%, O 17%"}, {"frequency_cm-1": 143, "symmetry": "Ag", "relative_intensity": null, "raman_active": true, "kinetic_energy": "O 58%, Co 21%, P 21%"}, {"frequency_cm-1": 166, "symmetry": "Ag", "relative_intensity": null, "raman_active": true, "kinetic_energy": "O 73%, Co 19%", "motion": "turns P₂O₇ groups"}, {"frequency_cm-1": 169, "symmetry": "Ag", "relative_intensity": null, "raman_active": true, "kinetic_energy": "O 77%, P 16%"}, {"frequency_cm-1": 173, "symmetry": "Au", "relative_intensity": 0, "raman_active": false, "kinetic_energy": "O 79%"}, {"frequency_cm-1": 187, "symmetry": "Au", "relative_intensity": 1, "raman_active": false, "kinetic_energy": "O 72%", "motion": "turns P₂O₇ groups"}, {"frequency_cm-1": 193, "symmetry": "Au", "relative_intensity": 3, "raman_active": false, "kinetic_energy": "O 71%, Co 17%"}, {"frequency_cm-1": 200, "symmetry": "Ag", "relative_intensity": null, "raman_active": true, "kinetic_energy": "O 44%, Co 28%, P 28%"}, {"frequency_cm-1": 216, "symmetry": "Ag", "relative_intensity": null, "raman_active": true, "kinetic_energy": "O 76%, Co 15%"}, {"frequency_cm-1": 221, "symmetry": "Ag", "relative_intensity": null, "raman_active": true, "kinetic_energy": "O 59%, Co 32%", "motion": "bends P₂O₇ groups"}, {"frequency_cm-1": 225, "symmetry": "Au", "relative_intensity": 1, "raman_active": false, "kinetic_energy": "O 84%", "motion": "bends P₂O₇ groups"}, {"frequency_cm-1": 235, "symmetry": "Ag", "relative_intensity": null, "raman_active": true, "kinetic_energy": "O 70%, Co 27%"}, {"frequency_cm-1": 242, "symmetry": "Au", "relative_intensity": 5, "raman_active": false, "kinetic_energy": "O 72%, Co 22%"}, {"frequency_cm-1": 246, "symmetry": "Au", "relative_intensity": 7, "raman_active": false, "kinetic_energy": "O 63%, Co 26%"}, {"frequency_cm-1": 277, "symmetry": "Au", "relative_intensity": 30, "raman_active": false, "kinetic_energy": "Co 51%, O 41%"}, {"frequency_cm-1": 282, "symmetry": "Ag", "relative_intensity": null, "raman_active": true, "kinetic_energy": "O 63%, Co 19%, P 18%"}, {"frequency_cm-1": 294, "symmetry": "Au", "relative_intensity": 4, "raman_active": false, "kinetic_energy": "O 70%, Co 20%", "motion": "bends P₂O₇ groups"}, {"frequency_cm-1": 300, "symmetry": "Ag", "relative_intensity": null, "raman_active": true, "kinetic_energy": "O 73%, Co 23%", "motion": "bends P₂O₇ groups"}, {"frequency_cm-1": 308, "symmetry": "Au", "relative_intensity": 20, "raman_active": false, "kinetic_energy": "O 76%, Co 18%", "motion": "bends P₂O₇ groups"}, {"frequency_cm-1": 321, "symmetry": "Ag", "relative_intensity": null, "raman_active": true, "kinetic_energy": "O 63%, Co 23%"}, {"frequency_cm-1": 324, "symmetry": "Au", "relative_intensity": 6, "raman_active": false, "kinetic_energy": "O 82%", "motion": "bends P₂O₇ groups"}, {"frequency_cm-1": 343, "symmetry": "Ag", "relative_intensity": null, "raman_active": true, "kinetic_energy": "O 84%", "motion": "bends P₂O₇ groups"}, {"frequency_cm-1": 354, "symmetry": "Au", "relative_intensity": 12, "raman_active": false, "kinetic_energy": "O 82%", "motion": "bends P₂O₇ groups"}, {"frequency_cm-1": 361, "symmetry": "Ag", "relative_intensity": null, "raman_active": true, "kinetic_energy": "O 83%", "motion": "bends P₂O₇ groups"}, {"frequency_cm-1": 378, "symmetry": "Au", "relative_intensity": 8, "raman_active": false, "kinetic_energy": "O 87%", "motion": "bends P₂O₇ groups"}, {"frequency_cm-1": 397, "symmetry": "Ag", "relative_intensity": null, "raman_active": true, "kinetic_energy": "O 80%", "motion": "bends P₂O₇ groups"}, {"frequency_cm-1": 420, "symmetry": "Au", "relative_intensity": 0, "raman_active": false, "kinetic_energy": "O 91%", "motion": "bends P₂O₇ groups"}, {"frequency_cm-1": 437, "symmetry": "Ag", "relative_intensity": null, "raman_active": true, "kinetic_energy": "O 92%", "motion": "bends P₂O₇ groups"}, {"frequency_cm-1": 481, "symmetry": "Au", "relative_intensity": 5, "raman_active": false, "kinetic_energy": "O 66%, P 31%", "motion": "bends P₂O₇ groups"}, {"frequency_cm-1": 497, "symmetry": "Au", "relative_intensity": 5, "raman_active": false, "kinetic_energy": "O 77%, P 19%", "motion": "bends P₂O₇ groups"}, {"frequency_cm-1": 498, "symmetry": "Ag", "relative_intensity": null, "raman_active": true, "kinetic_energy": "O 83%", "motion": "bends P₂O₇ groups"}, {"frequency_cm-1": 509, "symmetry": "Ag", "relative_intensity": null, "raman_active": true, "kinetic_energy": "O 76%, P 21%", "motion": "bends P₂O₇ groups"}, {"frequency_cm-1": 535, "symmetry": "Au", "relative_intensity": 30, "raman_active": false, "kinetic_energy": "O 65%, P 31%", "motion": "bends P₂O₇ groups"}, {"frequency_cm-1": 542, "symmetry": "Ag", "relative_intensity": null, "raman_active": true, "kinetic_energy": "O 64%, P 33%", "motion": "bends P₂O₇ groups"}, {"frequency_cm-1": 556, "symmetry": "Ag", "relative_intensity": null, "raman_active": true, "kinetic_energy": "O 76%, P 23%", "motion": "bends P₂O₇ groups"}, {"frequency_cm-1": 563, "symmetry": "Au", "relative_intensity": 4, "raman_active": false, "kinetic_energy": "O 71%, P 29%", "motion": "bends P₂O₇ groups"}, {"frequency_cm-1": 573, "symmetry": "Au", "relative_intensity": 11, "raman_active": false, "kinetic_energy": "O 74%, P 24%", "motion": "bends P₂O₇ groups"}, {"frequency_cm-1": 586, "symmetry": "Ag", "relative_intensity": null, "raman_active": true, "kinetic_energy": "O 82%, P 16%", "motion": "bends P₂O₇ groups"}, {"frequency_cm-1": 610, "symmetry": "Au", "relative_intensity": 1, "raman_active": false, "kinetic_energy": "O 75%, P 23%", "motion": "bends P₂O₇ groups"}, {"frequency_cm-1": 613, "symmetry": "Ag", "relative_intensity": null, "raman_active": true, "kinetic_energy": "O 70%, P 27%", "motion": "bends P₂O₇ groups"}, {"frequency_cm-1": 757, "symmetry": "Au", "relative_intensity": 9, "raman_active": false, "kinetic_energy": "O 53%, P 47%", "motion": "stretches P–O symmetrically"}, {"frequency_cm-1": 770, "symmetry": "Ag", "relative_intensity": null, "raman_active": true, "kinetic_energy": "O 55%, P 45%", "motion": "stretches P–O symmetrically"}, {"frequency_cm-1": 908, "symmetry": "Ag", "relative_intensity": null, "raman_active": true, "kinetic_energy": "O 77%, P 23%", "motion": "stretches P–O antisymmetrically"}, {"frequency_cm-1": 916, "symmetry": "Au", "relative_intensity": 54, "raman_active": false, "kinetic_energy": "O 78%, P 22%", "motion": "stretches P–O antisymmetrically"}, {"frequency_cm-1": 993, "symmetry": "Ag", "relative_intensity": null, "raman_active": true, "kinetic_energy": "O 66%, P 34%", "motion": "stretches P–O antisymmetrically"}, {"frequency_cm-1": 996, "symmetry": "Au", "relative_intensity": 9, "raman_active": false, "kinetic_energy": "O 91%", "motion": "stretches P–O"}, {"frequency_cm-1": 1001, "symmetry": "Ag", "relative_intensity": null, "raman_active": true, "kinetic_energy": "O 85%", "motion": "stretches P–O"}, {"frequency_cm-1": 1014, "symmetry": "Au", "relative_intensity": 70, "raman_active": false, "kinetic_energy": "O 68%, P 32%", "motion": "stretches P–O"}, {"frequency_cm-1": 1027, "symmetry": "Ag", "relative_intensity": null, "raman_active": true, "kinetic_energy": "O 63%, P 37%", "motion": "stretches P–O"}, {"frequency_cm-1": 1046, "symmetry": "Au", "relative_intensity": 68, "raman_active": false, "kinetic_energy": "O 64%, P 36%", "motion": "stretches P–O antisymmetrically"}, {"frequency_cm-1": 1064, "symmetry": "Ag", "relative_intensity": null, "raman_active": true, "kinetic_energy": "O 64%, P 35%", "motion": "stretches P–O antisymmetrically"}, {"frequency_cm-1": 1066, "symmetry": "Au", "relative_intensity": 63, "raman_active": false, "kinetic_energy": "O 69%, P 31%", "motion": "stretches P–O"}, {"frequency_cm-1": 1098, "symmetry": "Ag", "relative_intensity": null, "raman_active": true, "kinetic_energy": "O 70%, P 30%", "motion": "stretches P–O"}, {"frequency_cm-1": 1098, "symmetry": "Au", "relative_intensity": 100, "raman_active": false, "kinetic_energy": "O 61%, P 39%", "motion": "stretches P–O antisymmetrically"}, {"frequency_cm-1": 1120, "symmetry": "Ag", "relative_intensity": null, "raman_active": true, "kinetic_energy": "O 63%, P 37%", "motion": "stretches P–O antisymmetrically"}, {"frequency_cm-1": 1204, "symmetry": "Au", "relative_intensity": 22, "raman_active": false, "kinetic_energy": "O 62%, P 38%", "motion": "stretches P–O antisymmetrically"}]}, "structure": {"cell": {"a": 6.124, "b": 6.25, "c": 7.849, "alpha": 96.1, "beta": 102.14, "gamma": 105.28}, "sites": [["Ba", "1a", 0, 0, 0], ["Co", "2i", 0.379, 0.6907, 0.2278], ["P", "2i", 0.1824, 0.4655, 0.8083], ["P", "2i", 0.4841, 0.2468, 0.3349], ["O", "2i", 0.0659, 0.6843, 0.2652], ["O", "2i", 0.2141, 0.6436, 0.9671], ["O", "2i", 0.2565, 0.5991, 0.6564], ["O", "2i", 0.3113, 0.3624, 0.2421], ["O", "2i", 0.3369, 0.3107, 0.8478], ["O", "2i", 0.4361, 0.0222, 0.2176], ["O", "2i", 0.475, 0.232, 0.5234]], "relaxed_in": "r²SCAN+U (U = 2.3 eV on Co)", "starting_structure": "a guess, made by putting other elements into another crystal's structure, and relaxing or resizing it with learned potentials"}, "ground_state": {"method": "r²SCAN+U", "program": "dft", "energy_above_hull_meV_per_atom": 13, "magnetic_order": "antiferromagnetic", "kind_of_order_is_decided_in_this_method": false}, "notes_on_the_results": {"notes": ["The Born charges, as means over directions and each element's atoms, are 2.87 for Ba, 3.98 for Co, 4.05 for P and −1.93 for O. A line's dipole needn't follow from the mean Born charges, since their principal values run from 2.26 to 3.26 for Ba, from 2.87 to 5.00 for P and from −4.12 to −0.85 for O."]}, "run_times": {"this_property": ["r²SCAN+U finite-difference Γ-point phonons with their ground state (42 atoms, 32 k-points, spin-polarised): 3.6 h on 16 vCPUs (Intel Xeon).", "r²SCAN+U single point with Berry-phase polarisation, 64 runs (42 atoms, 48 k-points, spin-polarised): 40 s to 2.8 min each on 16 vCPUs, summing to 83 min.", "HSE06 single point (42 atoms, 8 k-points, spin-polarised): 18 min on 16 vCPUs (AMD EPYC).", "HSE06 DFPT permittivity and Born charges with their ground state (42 atoms, 8 k-points, further k-points of its own for the field's response, spin-polarised): 13 min on 32 vCPUs (AMD EPYC).", "Together these used 92 vCPU-hours."]}}